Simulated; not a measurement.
{"formula": "SrSeF6", "space_group": "R-3m", "property": "band gap under pressure", "method": {"name": "r²SCAN, from cells of slightly less and more volume with the shape and atoms relaxed, at 0 K", "program": "dft", "known_error": "In our tests of r²SCAN on nine mostly stiff crystals without moments, the gap's dE/d ln V was on average 1.0 eV from the measured one and its dE/dP 7 meV per GPa, though a soft crystal's error per GPa can be many times that."}, "notes": ["The remaining notes are on the crystal's structure and ground state.", "The gap of a halide in r²SCAN is typically 25 to 35% too narrow, by our tests."], "caution": "Some of these results are doubtful; see the notes after them.", "values": {"gap_slope_with_pressure_meV_per_GPa": -10.1, "gap_slope_with_log_volume_eV": 0.64, "least_direct_gap_slope_with_log_volume_eV": 0.51, "hydrostatic_bulk_modulus_GPa": 63.2}, "structure": {"cell": {"a": 7.254, "c": 7.093}, "sites": [["Sr", "3a", 0, 0, 0], ["Se", "3b", 0, 0, 0.5], ["F", "18h", 0.1203, 0.8797, 0.6714]], "relaxed_in": "r²SCAN", "starting_structure": "a calculated one from the Alexandria database"}, "ground_state": {"method": "r²SCAN", "program": "dft", "energy_above_hull_meV_per_atom": 93, "band_gap_eV": 4.3, "magnetic_order": "none"}, "notes_on_the_results": {"notes": ["With 2% less and more volume (steps of 0.02 in ln V), and the shape and atoms relaxed, the pressure changes by +1.34 and −1.19 GPa, which is a bulk modulus of 63.2 GPa. Each 1% of volume changes a by 0.37% and c by 0.25%.", "The r²SCAN gap changes by −15 meV when squeezed and by +10 meV when stretched, so dE/d ln V is 0.64 eV and dE/dP is −10.1 meV per GPa.", "The least direct gap changes by −13 meV when squeezed and by +7 meV when stretched, so its dE/d ln V is 0.51 eV and its dE/dP is −8.0 meV per GPa. The two sides differ, so that slope is rough.", "A small strain leads to a lower energy, so the structure may be unstable, and these results are for it with its symmetry kept.", "A slope of under 1 eV in the volume is within the method's error, so even its sign is unsure.", "The remaining notes are on the crystal's structure and ground state.", "The crystal's relaxation began in space group C2/m with 8 atoms in the primitive cell, and ended within 0.03 Å of the higher symmetry of space group R-3m."]}, "run_times": {"this_property": ["r²SCAN relaxation in a fixed cell, 7 runs (8 atoms, 360 k-points): from 6 s (1 step) to 12 s (4 steps) on 16 vCPUs (AMD EPYC), summing to 65 s.", "r²SCAN single point with band energies, 3 runs (8 atoms): from 7 s (96 k-points, bands at 89 k-points) to 10 s (80 k-points, bands at 75 k-points) on 4 vCPUs (AMD EPYC), summing to 27 s.", "Together these used 19 vCPU-minutes."]}}